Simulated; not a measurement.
{"subject": "A step of wet etching: the Si–Ge bond of Si(GeH₃)₂F–GeH₃, attacked in water by peracetic acid, as an oxidant, with 3 further water molecules", "context": "The cluster is a free molecule that stands for one site of SiGe, with no lattice to hold it. The etchant is met in mixtures of HF, H₂O₂ and acetic acid. Clusters and etchants are crossed systematically, so this needn't be a workable etch, and one step's rate isn't a film's etch rate.", "cluster_smiles": "F[Si:1]([GeH3])([GeH3])[GeH3:2]", "etchant_smiles": "[OH:3][O:4]C(C)=O", "numbered_atoms": "1 is the centre, 2 leaves it, and 3 or an atom like it attacks, and parts from 4. Protons on N, O, S and halogens are free to move, so the names are of the starting forms.", "total_charge": 0, "method": {"search": "A learned potential (OrbMol-v2), with a correction for the solvent that we fitted to DFT, searched at random for the complexes, intermediates and saddles, with protons passing directly or by way of the other molecules. It kept only paths on which the named etchant breaks the named bond, though a water may bind the centre too, and which leave the cluster's other bonds whole. So an attack by another of the molecules, on another bond or on a capping group may be faster. Most of that search ran on a quicker network that we taught to copy the potential, which then refined the lowest. All structures are closed shells, so no path by way of radicals, or of the solid's own electrons and holes, was searched.", "structures_and_vibrations": "B3LYP-D4 in PySCF, in a C-PCM continuum of water with SMD's radii (but at least 2 Å for metals), then converged the lowest candidates, followed each saddle downhill to both its ends by relaxations in short steps, and gave the vibrations, by differences of its forces. Its basis is def2-SVP on H to F, and def2-TZVP on heavier atoms without the main groups' f functions, with diffuse functions on N, chalcogens and halogens. Every structure, vibration and energy here is from DFT or beyond. ", "energies": "Final energies are single points by PySCF, in the def2-TZVPD basis with density fitting, in SMD's continuum of water at 25 °C, with SMD18's radii for Br and I and at least 2 Å for each metal. Elements past Kr have def2's scalar-relativistic core potentials, and there is no other relativity, no spin–orbit coupling and no counterpoise correction. The second continuum is C-PCM, with 1.2 times the van der Waals radii (1.32 Å for H, and at least 2.4 Å for metals) and no surface tensions. The values in a vacuum are on the same structures. There most ions with two or more negative charges don't bind their last electrons, which only the basis holds in. CCSD(T) is a composite estimate of its basis limit in a vacuum, with ωB97M-V's solvation energy added: Hartree–Fock in quadruple zeta, MP2's correlation extrapolated from triple and quadruple zeta (both by PySCF), and Psi4's DLPNO-CCSD(T) less its local MP2 in triple zeta, with its normal cut-offs, but for a tight one on pairs and looser ones on triples. The bases are jun-cc-pV(n+d)Z for H, B to F and Al to Cl, cc-pwCVnZ for the d block, and aug-cc-pwCVnZ less its highest diffuse shell for the heavier p block, with core potentials from Cu on. The d block's outer cores and the heavier p block's d shells are correlated, and other cores are frozen. On 14 small reactions of ours, the local approximation was 0.014 eV (0.6% of their mean size) from canonical CCSD(T) on average, and at most 0.04 eV (3%), and bound every complex a little too weakly.", "charges_and_bond_orders": "Charges, Wiberg's bond orders (both in intrinsic atomic orbitals) and frontier levels are ωB97M-V's in SMD. Atoms are numbered by their lines in that point's own structure, and angles are in degrees.", "free_energies": "A free energy adds to each method's energy the zero-point and thermal terms of a rigid rotor and harmonic oscillator, with Grimme's free-rotor entropy for soft modes, at 1 mol/L. Each state is the lowest arrangement that was found for it, with no symmetry number or entropy of conformers, so values are for one bond. Changes of conformer and of hydrogen bonds, the moves of protons away from an intermediate's centre or within the reactants' and products' complexes, and a metal's uptake of water are all taken to be fast.", "barriers_and_rates": "The barrier is the largest rise in free energy along the path, from the separate reactants, their complex, or any intermediate that is reached before that rise's top. B3LYP-D4, with estimated thermal terms, judges which minima off the path are so reached. But where such a minimum seemed deep enough to raise the barrier, and its way in lay within about 30 kJ/mol of that top, ωB97M-V at 25 °C settles it for all methods. Every method's barrier is along the path that is lowest by ωB97M-V, which needn't be its own lowest. Rates are Eyring's, with no tunnelling or recrossing. The continuum is that of pure water at 25 °C at every temperature, which is a rough stand-in for a hot or concentrated bath, and its own entropy is counted in the energy. Bringing molecules together costs a gas's entropy here, so a barrier from the separate reactants probably grows too fast with temperature, by roughly 15 kJ/mol in 100 K, and these rates give no reliable activation energy."}, "known_errors": "These calculations missed their check against measurements, in every method. On 31 measured rates of molecules in water, ωB97M-V's barriers are 13 kJ/mol (17%) off on average, which is over a hundredfold in rate. It orders 49 of 53 clearly different pairs of molecules' rates rightly, but its differences are about as far off as the measured ones are large. Against 19 etch rates of Si, Ge and their compounds, each taken as one site's barrier, it's 27 kJ/mol (30%) off, and orders only 16 of 21 clear pairs rightly, so it doesn't predict selectivities. Its 22 activation energies are 30 kJ/mol (51%) too low on average. No molecule tested an oxidation, fluoride's attack on Si, or any bond of Si or Ge but Si–O, and nothing tested HfO₂, ZrO₂, a low-k film or any III–V compound but AlN. For bonds of Ge, ωB97M-V rightly makes SiGe slower than Si in TMAH, but with a barrier 40 kJ/mol (46%) too high. That of Ge in H₂O₂ is 57 (83%) too high, which wrongly makes it slower than Si there, though it really etches far faster. In our oxidations by peroxides, ωB97M-V is on average 14 kJ/mol (about 12% of the barrier) above CCSD(T) at 100 highest saddles whose O–O is over 1.7 Å, by up to 49, but on average level with it at 292 shorter ones. So a barrier with a long O–O is probably too high, and its choice between two mechanisms with unlike O–O lengths is unreliable. The products' complex is the lowest oxidised form that was found, which may lie further steps beyond the last saddle. In our own tests, three new searches in place of the one, with an earlier and less thorough way of following them up, moved 102 barriers by 4 kJ/mol (6%) on average, 13 of them by over 10, and by at most 26. Converging and vibrating the structures again in a triple-zeta basis on every atom moved 21 smaller cases' barriers by 1.2 kJ/mol (1.4%) on average, and by at most 4. The forces leave out the grid's response. Adding it, on a finer grid, moved 34 structures' free energies by 0.3 kJ/mol on average (0.4% of a typical barrier), and by at most 3.", "separate_reactants": {"about": "The zero of every level is the cluster alone at 1 mol/L, and the etchant together with its waters at 1 mol/L, each in the continuum.", "cluster": {"centre": "Si2", "centre's_charge": 0.66, "centre's_neighbours": [{"atoms": "Si2–Ge5", "group": "GeH₃, which leaves", "length_ang": 2.396, "bond_order": 0.96, "charge": 0.22}, {"atoms": "Si2–F1", "group": "F", "length_ang": 1.655, "bond_order": 0.59, "charge": -0.59, "hydrogen_bonds_accepted": 0, "angle_from_the_leaving_atom": 107}, {"atoms": "Si2–Ge3", "group": "GeH₃", "length_ang": 2.396, "bond_order": 0.96, "charge": 0.22, "angle_from_the_leaving_atom": 111}, {"atoms": "Si2–Ge4", "group": "GeH₃", "length_ang": 2.395, "bond_order": 0.96, "charge": 0.22, "angle_from_the_leaving_atom": 112}], "highest_filled_eV": -9.369, "lowest_empty_eV": 0.853}, "etchant_with_its_waters": {"molecules": "C₂H₄O₃ + 3 H₂O", "highest_filled_eV": -11.032}}, "mechanism": "oxidation in several steps", "lowest_path_found": [{"point": "the reactants' complex", "molecules": "Ge₃SiH₉F + C₂H₄O₃ + 3 H₂O", "free_energy_at_25_C_kJ_per_mol": {"ωB97M-V": 19.2, "PBE0-D3(BJ)": 24.9, "r²SCAN-D4": 23.1, "LC-ωPBE-D3(BJ)": 21.6, "ωB97M-V in C-PCM": 24.6}, "energy_without_thermal_terms_by_ωB97M-V_kJ_per_mol": -36.9, "centre": "Si2", "centre's_charge": 0.65, "centre's_neighbours": [{"atoms": "Si2–Ge5", "group": "GeH₃, which leaves", "length_ang": 2.402, "bond_order": 0.96, "charge": 0.22}, {"atoms": "Si2–F1", "group": "F", "length_ang": 1.667, "bond_order": 0.56, "charge": -0.61, "hydrogen_bonds_accepted": 0, "angle_from_the_leaving_atom": 104}, {"atoms": "Si2–Ge3", "group": "GeH₃", "length_ang": 2.4, "bond_order": 0.96, "charge": 0.22, "angle_from_the_leaving_atom": 113}, {"atoms": "Si2–Ge4", "group": "GeH₃", "length_ang": 2.398, "bond_order": 0.96, "charge": 0.23, "angle_from_the_leaving_atom": 113}], "imaginary_modes_counted_as_real_per_cm": ["9i"]}, {"point": "saddle 1", "what": "Between the two ends of its descents, Si2–O6 forms and H32 moves from O6 to O13.", "unstable_mode_per_cm": "84i", "that_mode_mostly_changes": ["O6–H32", "Si2–O6", "O13–H32"], "free_energy_at_25_C_kJ_per_mol": {"ωB97M-V": 45.1, "PBE0-D3(BJ)": 46.8, "r²SCAN-D4": 38.8, "LC-ωPBE-D3(BJ)": 45.8, "ωB97M-V in C-PCM": 55.7}, "energy_without_thermal_terms_by_ωB97M-V_kJ_per_mol": -12.8, "note": "By ωB97M-V, with the thermal terms, it lies under a neighbouring minimum, and so is no barrier from that side.", "centre": "Si2", "centre's_charge": 0.68, "centre's_neighbours": [{"atoms": "Si2–Ge5", "group": "GeH₃, which leaves", "length_ang": 2.397, "bond_order": 0.95, "charge": 0.2}, {"atoms": "Si2–F1", "group": "F", "length_ang": 1.736, "bond_order": 0.45, "charge": -0.66, "hydrogen_bonds_accepted": 0, "angle_from_the_leaving_atom": 93}, {"atoms": "Si2–Ge3", "group": "GeH₃", "length_ang": 2.399, "bond_order": 0.95, "charge": 0.21, "angle_from_the_leaving_atom": 120}, {"atoms": "Si2–Ge4", "group": "GeH₃", "length_ang": 2.405, "bond_order": 0.93, "charge": 0.21, "angle_from_the_leaving_atom": 120}, {"atoms": "Si2–O6", "group": "O(O)", "length_ang": 2.102, "bond_order": 0.29, "charge": -0.47, "hydrogen_bonds_accepted": 1, "angle_from_the_leaving_atom": 89}], "other_changing_bonds": [{"atoms": "O6–H32", "length_ang": 1.358, "bond_order": 0.29}, {"atoms": "O13–H32", "length_ang": 1.096, "bond_order": 0.54}]}, {"point": "intermediate 1", "what": "an adduct", "molecules": "Ge₃SiC₂H₁₂O₃F⁻ + H₃O⁺ + 2 H₂O", "free_energy_at_25_C_kJ_per_mol": {"ωB97M-V": 46.9, "PBE0-D3(BJ)": 48.7, "r²SCAN-D4": 40.2, "LC-ωPBE-D3(BJ)": 48.2, "ωB97M-V in C-PCM": 57.3}, "energy_without_thermal_terms_by_ωB97M-V_kJ_per_mol": -13.1, "centre": "Si2", "centre's_charge": 0.69, "centre's_neighbours": [{"atoms": "Si2–Ge5", "group": "GeH₃, which leaves", "length_ang": 2.408, "bond_order": 0.93, "charge": 0.2}, {"atoms": "Si2–F1", "group": "F", "length_ang": 1.746, "bond_order": 0.44, "charge": -0.66, "hydrogen_bonds_accepted": 0, "angle_from_the_leaving_atom": 94}, {"atoms": "Si2–Ge3", "group": "GeH₃", "length_ang": 2.4, "bond_order": 0.95, "charge": 0.2, "angle_from_the_leaving_atom": 119}, {"atoms": "Si2–Ge4", "group": "GeH₃", "length_ang": 2.399, "bond_order": 0.95, "charge": 0.2, "angle_from_the_leaving_atom": 120}, {"atoms": "Si2–O6", "group": "O(O)", "length_ang": 2.033, "bond_order": 0.33, "charge": -0.48, "hydrogen_bonds_accepted": 1, "angle_from_the_leaving_atom": 82}]}, {"point": "saddle 2", "what": "Between the two ends of its descents, Ge5–O6 forms, Si2–Ge5 breaks, O6–O7 breaks, H27 moves from O11 to O7 and H31 moves from O13 to O11.", "unstable_mode_per_cm": "491i", "that_mode_mostly_changes": ["O6–O7", "Ge5–O6"], "free_energy_at_25_C_kJ_per_mol": {"ωB97M-V": 80.7, "PBE0-D3(BJ)": 69.4, "r²SCAN-D4": 35.7, "LC-ωPBE-D3(BJ)": 99.0, "ωB97M-V in C-PCM": 91.2}, "energy_without_thermal_terms_by_ωB97M-V_kJ_per_mol": 24.0, "centre": "Si2", "centre's_charge": 0.83, "centre's_neighbours": [{"atoms": "Si2–Ge5", "group": "GeH₃, which leaves", "length_ang": 2.504, "bond_order": 0.71, "charge": 0.23}, {"atoms": "Si2–F1", "group": "F", "length_ang": 1.743, "bond_order": 0.44, "charge": -0.65, "hydrogen_bonds_accepted": 0, "angle_from_the_leaving_atom": 89}, {"atoms": "Si2–Ge3", "group": "GeH₃", "length_ang": 2.4, "bond_order": 0.93, "charge": 0.18, "angle_from_the_leaving_atom": 118}, {"atoms": "Si2–Ge4", "group": "GeH₃", "length_ang": 2.4, "bond_order": 0.93, "charge": 0.17, "angle_from_the_leaving_atom": 123}, {"atoms": "Si2–O6", "group": "O(O)", "length_ang": 1.788, "bond_order": 0.54, "charge": -0.54, "hydrogen_bonds_accepted": 1, "angle_from_the_leaving_atom": 71}], "other_changing_bonds": [{"atoms": "Ge5–O6", "length_ang": 2.548, "bond_order": 0.17}, {"atoms": "O6–O7", "length_ang": 1.656, "bond_order": 0.7}, {"atoms": "O11–H31", "length_ang": 1.446, "bond_order": 0.24}, {"atoms": "O13–H31", "length_ang": 1.057, "bond_order": 0.6}]}, {"point": "the products' complex", "molecules": "Ge₃SiH₉OF + C₂H₄O₂ + 3 H₂O", "free_energy_at_25_C_kJ_per_mol": {"ωB97M-V": -435.1, "PBE0-D3(BJ)": -411.9, "r²SCAN-D4": -417.8, "LC-ωPBE-D3(BJ)": -430.4, "ωB97M-V in C-PCM": -420.1}, "energy_without_thermal_terms_by_ωB97M-V_kJ_per_mol": -500.6, "centre": "Si2", "centre's_charge": 1.16, "centre's_neighbours": [{"atoms": "Si2–Ge5", "group": "GeH₃(O), which leaves", "length_ang": 3.191, "bond_order": 0, "charge": 0.81}, {"atoms": "Si2–F1", "group": "F", "length_ang": 1.648, "bond_order": 0.59, "charge": -0.6, "hydrogen_bonds_accepted": 0}, {"atoms": "Si2–Ge3", "group": "GeH₃", "length_ang": 2.4, "bond_order": 0.93, "charge": 0.19}, {"atoms": "Si2–Ge4", "group": "GeH₃", "length_ang": 2.404, "bond_order": 0.91, "charge": 0.17}, {"atoms": "Si2–O6", "group": "O(Ge)", "length_ang": 1.638, "bond_order": 0.79, "charge": -0.95, "hydrogen_bonds_accepted": 1}]}], "barrier": {"at_25_C_kJ_per_mol": {"ωB97M-V": 80.7, "PBE0-D3(BJ)": 69.4, "r²SCAN-D4": 40.2, "LC-ωPBE-D3(BJ)": 99.0, "ωB97M-V in C-PCM": 91.2}, "range_over_the_methods_kJ_per_mol": 58.8, "that_range_as_percent_of_ωB97M-V's_barrier": 73, "by_ωB97M-V_it_runs": "from the separate reactants to saddle 2", "its_parts_by_ωB97M-V_kJ_per_mol": {"energy_in_a_vacuum": 67.5, "the_continuum": -43.5, "zero_point_energy": -0.9, "thermal_enthalpy": -0.9, "minus_T_times_entropy": 58.4}, "the_same_rise_by_the_structures'_B3LYP-D4_kJ_per_mol": 66.5}, "rates": [{"celsius": 25, "barrier_by_ωB97M-V_kJ_per_mol": 80.7, "log10_of_the_rate_per_second_with_1_mol_per_L_of_etchant": {"ωB97M-V": -1.3, "PBE0-D3(BJ)": 0.6, "r²SCAN-D4": 5.7, "LC-ωPBE-D3(BJ)": -4.6, "ωB97M-V in C-PCM": -3.2}, "log10_of_the_dilute_rate_constant_from_the_separate_reactants_by_ωB97M-V_L_per_mol_s": -1.3}, {"celsius": 80, "barrier_by_ωB97M-V_kJ_per_mol": 91.8, "log10_of_the_rate_per_second_with_1_mol_per_L_of_etchant": {"ωB97M-V": -0.7, "PBE0-D3(BJ)": 0.9, "r²SCAN-D4": 5.3, "LC-ωPBE-D3(BJ)": -3.4, "ωB97M-V in C-PCM": -2.3}}], "net_reaction": {"about": "That bond's reaction with the neutral reagent, between separate molecules in the continuum with no explicit water, each at 1 mol/L but for water, which is pure. The path's own products may differ from these, as by taking up water. Against eight measured equilibria, ωB97M-V's net reactions are 28 kJ/mol (109%) too favourable for the four in which HF replaces a borate's OH, and 6 (47%) off on average for the rest.", "smiles": "CC(=O)OO + F[Si]([GeH3])([GeH3])[GeH3] >> CC(=O)O + F[Si]([GeH3])([GeH3])[O][GeH3]", "free_energy_at_25_C_kJ_per_mol": {"ωB97M-V": -452.2, "PBE0-D3(BJ)": -427.3, "r²SCAN-D4": -431.9, "LC-ωPBE-D3(BJ)": -446.5, "CCSD(T)": -455.2, "ωB97M-V in C-PCM": -448.0}, "energy_without_thermal_terms_by_ωB97M-V_kJ_per_mol": -457.9}, "other_saddles_or_held_points": {"about": "These are the structures' own B3LYP-D4 energies, with no thermal terms, above the reactants' complex. None is on the paths above.", "list": [{"between": ["the reactants' complex", "the products' complex"], "is_a_saddle": true, "energy_kJ_per_mol": 61.1, "changing_bonds_ang": ["Si–Ge 2.49", "Si–O 1.80", "Ge–O 2.61", "O–O 1.66", "O–H 1.50", "O–H 1.04"]}]}, "starts_in_the_search": 7069, "series": ["Si–GeH₃, with F or GeH₃ on the centre, in which what changes is the number of GeH₃ groups on the centre", "MF with three M′H₃ groups, one of which leaves, in which what changes is the elements M and M′", "Si(GeH₃)₂F–GeH₃ with each etchant"], "structures_ang": {"the separate cluster": ["F 1.258 -1.855 0.290", "Si 0.337 -0.497 0.077", "Ge -1.659 -1.155 -1.074", "Ge 1.637 1.043 -1.218", "Ge -0.161 0.382 2.250", "H -2.475 -2.159 -0.235", "H -1.324 -1.802 -2.434", "H -2.522 0.098 -1.321", "H 2.942 1.413 -0.484", "H 1.994 0.439 -2.591", "H 0.812 2.326 -1.440", "H 1.132 0.722 3.018", "H -0.990 1.671 2.082", "H -0.981 -0.627 3.080"], "the reactants' complex": ["F -0.685 3.187 2.770", "Si -0.413 2.036 1.593", "Ge -2.165 0.436 1.952", "Ge -0.492 3.260 -0.468", "Ge 1.771 1.184 2.117", "O 0.024 0.052 -0.412", "O -0.986 -0.110 -1.408", "C -1.546 -1.339 -1.393", "C -2.683 -1.406 -2.365", "O -1.177 -2.237 -0.664", "O 2.165 -0.093 -1.843", "O 1.003 -2.601 1.057", "O 3.211 -2.192 -0.509", "H -3.038 0.234 0.699", "H -3.076 0.939 3.095", "H -1.583 -0.929 2.368", "H 0.778 3.013 -1.305", "H -0.584 4.773 -0.166", "H -1.718 2.868 -1.316", "H 2.623 0.959 0.856", "H 1.675 -0.153 2.883", "H 2.505 2.195 3.025", "H 0.877 0.039 -0.974", "H -3.618 -1.303 -1.789", "H -2.681 -2.391 -2.850", "H -2.633 -0.603 -3.110", "H 2.734 0.678 -1.695", "H 2.634 -0.857 -1.409", "H 0.251 -2.330 0.486", "H 1.045 -1.922 1.749", "H 3.349 -2.989 -1.043", "H 2.432 -2.398 0.069"], "saddle 1": ["F 2.572 -0.977 2.615", "Si 1.334 -0.477 1.506", "Ge 2.146 1.775 1.354", "Ge 1.942 -2.037 -0.220", "Ge -0.426 -1.025 3.038", "O -0.116 0.041 0.075", "O -0.840 1.207 0.506", "C -1.095 2.076 -0.487", "C -1.753 3.311 0.049", "O -0.803 1.879 -1.652", "O 0.365 -0.102 -3.208", "O -1.431 -2.083 -2.907", "O -1.926 -1.514 -0.496", "H 1.852 2.452 -0.002", "H 3.681 1.793 1.557", "H 1.547 2.681 2.456", "H 0.755 -2.871 -0.747", "H 3.005 -3.029 0.305", "H 2.563 -1.319 -1.443", "H -1.854 -0.833 2.487", "H -0.312 -0.182 4.331", "H -0.298 -2.505 3.476", "H -1.747 -1.820 -1.478", "H -2.507 3.658 -0.670", "H -0.976 4.087 0.141", "H -2.203 3.140 1.034", "H 1.209 -0.400 -2.832", "H 0.019 0.553 -2.561", "H -0.729 -1.398 -3.091", "H -0.989 -2.941 -3.001", "H -1.877 -2.298 0.078", "H -1.109 -0.840 -0.216"], "intermediate 1": ["F -0.648 3.023 2.232", "Si -0.417 1.685 1.133", "Ge -2.472 0.636 1.792", "Ge -0.366 3.150 -0.766", "Ge 1.632 0.958 2.169", "O -0.028 0.099 -0.076", "O -1.117 -0.095 -1.002", "C -1.433 -1.386 -1.192", "C -2.622 -1.514 -2.095", "O -0.837 -2.315 -0.679", "O 1.956 0.068 -1.583", "O 1.361 -2.753 0.949", "O 3.281 -1.854 -0.685", "H -3.686 1.211 1.024", "H -2.745 0.897 3.294", "H -2.491 -0.895 1.584", "H 0.135 2.494 -2.071", "H 0.553 4.364 -0.483", "H -1.768 3.737 -1.061", "H 2.800 0.758 1.179", "H 1.444 -0.390 2.909", "H 2.097 1.985 3.226", "H 1.116 0.122 -0.933", "H -3.482 -1.812 -1.475", "H -2.431 -2.312 -2.825", "H -2.855 -0.571 -2.606", "H 2.462 0.894 -1.481", "H 2.560 -0.730 -1.243", "H 0.561 -2.484 0.443", "H 1.365 -2.182 1.734", "H 3.458 -2.531 -1.357", "H 2.618 -2.259 -0.055"], "saddle 2": ["F -0.745 2.765 2.423", "Si -0.653 1.562 1.165", "Ge -2.600 0.416 1.976", "Ge -0.929 3.203 -0.565", "Ge 1.582 0.871 2.058", "O 0.006 0.240 0.158", "O -1.013 -0.255 -1.050", "C -1.234 -1.546 -1.027", "C -2.297 -1.956 -2.016", "O -0.678 -2.350 -0.279", "O 1.930 0.636 -1.721", "O 1.878 -2.575 0.545", "O 3.279 -1.391 -1.151", "H -3.762 1.403 2.248", "H -2.301 -0.277 3.329", "H -3.149 -0.680 1.035", "H -0.831 2.637 -2.000", "H 0.144 4.315 -0.449", "H -2.297 3.921 -0.454", "H 2.750 0.742 1.063", "H 1.466 -0.466 2.826", "H 1.976 1.961 3.087", "H 1.202 0.577 -1.050", "H -3.241 -2.063 -1.458", "H -2.033 -2.932 -2.447", "H -2.437 -1.208 -2.806", "H 1.497 0.556 -2.586", "H 4.116 -1.106 -0.743", "H 0.931 -2.409 0.302", "H 1.994 -2.176 1.423", "H 2.741 -0.524 -1.428", "H 2.708 -1.892 -0.409"], "the products' complex": ["F -0.371 3.173 2.066", "Si -0.432 1.887 1.037", "Ge -0.279 2.843 -1.159", "Ge -2.464 0.742 1.619", "Ge 1.578 0.246 2.894", "O 0.908 0.999 1.352", "O -1.032 -0.749 -0.959", "C -0.767 -0.694 -2.161", "C -1.807 -0.793 -3.238", "O 0.457 -0.519 -2.612", "O 2.649 -2.639 0.261", "O 2.259 -0.145 -0.814", "O -0.004 -2.534 0.896", "H 1.129 2.643 -1.750", "H -0.560 4.358 -1.064", "H -1.314 2.223 -2.115", "H -2.203 -0.739 1.947", "H -3.482 0.823 0.466", "H -3.101 1.404 2.862", "H 2.810 -0.520 2.413", "H 0.466 -0.656 3.445", "H 1.911 1.419 3.825", "H 3.186 -2.578 1.066", "H -1.479 -1.490 -4.023", "H -1.923 0.200 -3.702", "H -2.768 -1.111 -2.817", "H 1.712 -2.660 0.580", "H -0.210 -2.185 1.777", "H 2.495 -1.031 -0.442", "H 1.822 0.322 -0.067", "H -0.331 -1.848 0.273", "H 1.143 -0.390 -1.856"]}, "run_times": ["search by a learned potential (OrbMol-v2) plus a model of solvation (32 atoms): 1,057 s on 32 vCPUs (Intel Xeon).", "convergence of saddles, with the descents to their ends, by B3LYP-D4 in C-PCM water, in PySCF, 3 runs (32 atoms): 1,792 to 2,787 s each on 16 vCPUs (AMD EPYC, Intel Xeon).", "relaxation of the lowest candidates by B3LYP-D4 in C-PCM water, in PySCF, 4 runs (32 atoms): 144 to 1,007 s each on 16 vCPUs (AMD EPYC, Intel Xeon).", "vibrations by B3LYP-D4 in C-PCM water, in PySCF, 5 runs (32 atoms): 1,118 to 1,585 s each on 32 vCPUs (AMD EPYC, Intel Xeon).", "def2-TZVPD single points in PySCF, in four functionals in SMD water, and in ωB97M-V also in C-PCM and a vacuum, 6 runs (32 atoms): 1,132 to 1,833 s each on 8 vCPUs (AMD EPYC, Intel Xeon).", "search by a learned potential (OrbMol-v2) plus a model of solvation, 3 runs (14 to 18 atoms): 29 to 634 s each on 16 vCPUs (AMD EPYC).", "relaxation of the lowest candidates by B3LYP-D4 in C-PCM water, in PySCF, 2 runs (14 to 15 atoms): 53 to 250 s each on 8 vCPUs (AMD EPYC).", "vibrations by B3LYP-D4 in C-PCM water, in PySCF, 3 runs (14 to 18 atoms): 183 to 313 s each on 16 vCPUs (AMD EPYC, Intel Xeon).", "relaxation of the lowest candidates by B3LYP-D4 in C-PCM water, in PySCF, 3 runs (8 to 18 atoms): 30 to 246 s each on 4 vCPUs (AMD EPYC).", "search by a learned potential (OrbMol-v2) plus a model of solvation, 2 runs (8 to 9 atoms): 22 to 279 s each on 4 vCPUs (AMD EPYC).", "vibrations by B3LYP-D4 in C-PCM water, in PySCF, 2 runs (8 to 9 atoms): 50 to 58 s each on 4 vCPUs (AMD EPYC).", "def2-TZVPD single points in PySCF, in four functionals in SMD water, and in ωB97M-V also in C-PCM and a vacuum, 5 runs (8 to 18 atoms): 44 to 325 s each on 4 vCPUs (AMD EPYC)."]}